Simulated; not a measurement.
{"material": "Ag(001) on WB(112) (α-MoB structure)", "family": "metal films on borides", "design": {"metal": "Ag(001)", "substrate": "WB(112)"}, "interface": "Ag(001) on WB(112) (α-MoB structure)", "metal_structure": "fcc", "model": "A clean film on a clean face, at 0 K. It is strained to a common cell with at least six of its atoms to a layer, and never to a smaller one or a multiple of that, even where the two lattices match, so it usually meets the face at many different sites. The work of adhesion is the work to part them, or twice the metal's surface energy if that is less. The contact angle follows from it by the Young–Dupré equation.", "method": "r²SCAN+rVV10 with PAW at 450 eV, in the DFT code. The learned potential PET-MAD searched for the face's reconstruction and the film's placing, and DFT relaxed the lowest that it found, with the ceramic's lower half held and the film's outer layers rigid. There is no dipole correction. Each material's crystal and surface energy, and an insulator's band edges, were calculated once beforehand, and aren't among this design's timed runs.", "check_against_measurements": {"summary": "The work of adhesion was compared with published wetting, mostly read at second hand (Samsonov 1973, Passerone 2006 and 2007, and others). Nearly all is of liquid drops, whose works were divided by 0.78, the median ratio of the liquids' measured tensions to the calculated surface energies. On 18 pairs, changes were 1.21 J/m² off, against 1.36 for predicting none. All 18 were calculated to wet fully, though 13 were measured at over 90°, perhaps on oxidised faces. Each value is then twice the metal's surface energy, whatever the substrate. With one disputed pair, Cu on TiB₂, the method is no better than predicting no change. The height is unchecked. Those pairs are all on TiB₂, ZrB₂ and HfB₂, so the other borides are unchecked, as are films of Sb, Bi and compounds.", "properties": {"work of adhesion": {"bar": "missed, with an error in a change of 1.21 J/m² where at most 0.45 was allowed, and 55% of signs right where 80% were needed", "least_change_taken_as_resolved": "1.3 J/m²"}}}, "work_of_adhesion_J_per_m2": 2.26, "work_to_part_J_per_m2": 2.26, "work_to_part_before_sides_relax_J_per_m2": 2.43, "work_to_part_by_PET_MAD_J_per_m2": 1.75, "given_back_as_sides_relax_J_per_m2": {"film": 0.09, "ceramic": 0.08}, "contact_angle_degrees": 42, "metal_surface_energy_J_per_m2": 1.29, "ceramic_surface_energy_mean_of_both_faces_J_per_m2": 2.81, "first_layer_above_highest_ceramic_atom_angstrom": 2.04, "first_layer_to_nearest_ceramic_atom": {"Ag–B": {"least_angstrom": 2.2, "mean_angstrom": 2.59, "film_atoms": 9, "film_atoms_near_the_least": 5, "near_means_within_angstrom": 0.35}, "Ag–W": {"least_angstrom": 2.74, "mean_angstrom": 2.89, "film_atoms": 9, "film_atoms_near_the_least": 8, "near_means_within_angstrom": 0.35}}, "in_the_top_angstrom_of_a_cell_of_the_bare_face": "4 B and 4 W", "area_angstrom2": 77.0, "film_principal_strains": [0.0219, 0.0085], "angle_as_laid_between_film_shortest_in_plane_bond_and_face_shortest_repeat_degrees": 0.0, "k_mesh": [3, 3, 1], "crystals": ["WB is indexed in I41/amd, with a = 3.124 Å, c = 16.869 Å, as DFT relaxed it. It started from the Crystallography Open Database's entry 9008954, which PET-MAD relaxed first."], "structure_relaxed_by_PET_MAD": {"cell_angstrom": [[0.0, 8.719, 0.0], [-8.835, 0.0, 0.0], [0.0, 0.0, 26.473]], "elements": ["B", "B", "B", "B", "W", "W", "W", "W", "W", "W", "W", "W", "B", "B", "B", "B", "B", "B", "B", "B", "W", "W", "W", "W", "W", "W", "W", "W", "B", "B", "B", "B", "B", "B", "B", "B", "W", "W", "W", "W", "W", "W", "W", "W", "B", "B", "B", "B", "B", "B", "B", "B", "W", "W", "W", "W", "W", "W", "W", "W", "B", "B", "B", "B", "Ag", "Ag", "Ag", "Ag", "Ag", "Ag", "Ag", "Ag", "Ag", "Ag", "Ag", "Ag", "Ag", "Ag", "Ag", "Ag", "Ag", "Ag", "Ag", "Ag", "Ag", "Ag", "Ag", "Ag", "Ag", "Ag", "Ag", "Ag", "Ag", "Ag", "Ag", "Ag", "Ag", "Ag", "Ag", "Ag"], "positions_angstrom": [[-1.116, 6.413, 5.5], [-5.533, 6.413, 5.5], [-4.404, 2.053, 5.5], [-8.822, 2.053, 5.5], [-2.214, 2.634, 5.838], [-6.631, 2.634, 5.838], [-3.307, 6.994, 5.838], [-7.725, 6.994, 5.838], [-1.119, 0.02, 6.148], [-5.537, 0.02, 6.148], [-4.402, 4.379, 6.148], [-8.819, 4.379, 6.148], [-2.165, 5.002, 5.744], [-6.582, 5.002, 5.744], [-3.356, 0.642, 5.743], [-7.773, 0.642, 5.743], [-3.326, 5.796, 7.663], [-7.744, 5.796, 7.663], [-2.195, 1.437, 7.663], [-6.613, 1.437, 7.663], [-4.392, 2.096, 7.854], [-8.81, 2.096, 7.854], [-1.129, 6.456, 7.854], [-5.547, 6.456, 7.854], [-3.313, 8.185, 8.246], [-7.73, 8.185, 8.246], [-2.209, 3.826, 8.246], [-6.626, 3.826, 8.246], [-4.417, 4.491, 8.42], [0.0, 4.491, 8.42], [-1.104, 0.132, 8.42], [-5.522, 0.132, 8.42], [-1.117, 5.236, 9.81], [-5.537, 5.238, 9.812], [-4.407, 0.879, 9.804], [0.015, 0.891, 9.83], [-2.193, 1.563, 9.972], [-6.61, 1.565, 9.973], [-3.326, 5.917, 9.964], [-7.747, 5.92, 9.966], [-1.121, 7.648, 10.35], [-5.543, 7.638, 10.362], [-4.398, 3.281, 10.366], [-8.817, 3.282, 10.382], [-2.209, 3.949, 10.584], [-6.629, 3.958, 10.585], [-3.314, 8.317, 10.573], [-7.726, 8.334, 10.589], [-3.348, 4.704, 12.162], [-7.766, 4.7, 12.205], [-2.194, 0.35, 12.118], [-6.61, 0.34, 12.151], [-4.406, 1.014, 12.05], [-8.818, 1.043, 12.107], [-1.129, 5.394, 12.06], [-5.546, 5.401, 12.065], [-3.33, 7.071, 12.418], [-7.767, 7.073, 12.421], [-2.206, 2.739, 12.458], [-6.59, 2.74, 12.445], [-4.398, 3.369, 12.705], [-8.817, 3.354, 12.747], [-1.135, 7.745, 12.619], [-5.569, 7.721, 12.717], [-4.167, 5.021, 14.685], [-1.292, 4.422, 14.782], [-7.159, 4.827, 14.618], [-4.347, 2.112, 14.727], [-1.373, 1.565, 14.883], [-7.362, 1.828, 14.934], [-4.375, 7.936, 14.834], [-1.312, 7.319, 14.774], [-7.237, 7.715, 15.022], [-5.723, 6.226, 16.863], [-2.81, 6.187, 16.862], [0.143, 6.087, 16.861], [-5.796, 3.396, 16.809], [-2.862, 3.284, 16.86], [0.106, 3.252, 16.934], [-5.766, 0.495, 16.923], [-2.864, 0.364, 16.892], [0.062, 0.316, 16.947], [-4.31, 4.741, 18.935], [-1.366, 4.741, 18.935], [-7.255, 4.741, 18.935], [-4.31, 1.835, 18.935], [-1.366, 1.835, 18.935], [-7.255, 1.835, 18.935], [-4.31, 7.648, 18.935], [-1.366, 7.648, 18.935], [-7.255, 7.648, 18.935], [-5.783, 6.194, 20.973], [-2.838, 6.194, 20.973], [0.107, 6.194, 20.973], [-5.783, 3.288, 20.973], [-2.838, 3.288, 20.973], [0.107, 3.288, 20.973], [-5.783, 0.382, 20.973], [-2.838, 0.382, 20.973], [0.107, 0.382, 20.973]]}, "structure_relaxed_by_DFT": {"cell_angstrom": [[0.0, 8.719, 0.0], [-8.835, 0.0, 0.0], [0.0, 0.0, 26.473]], "elements": ["B", "B", "B", "B", "W", "W", "W", "W", "W", "W", "W", "W", "B", "B", "B", "B", "B", "B", "B", "B", "W", "W", "W", "W", "W", "W", "W", "W", "B", "B", "B", "B", "B", "B", "B", "B", "W", "W", "W", "W", "W", "W", "W", "W", "B", "B", "B", "B", "B", "B", "B", "B", "W", "W", "W", "W", "W", "W", "W", "W", "B", "B", "B", "B", "Ag", "Ag", "Ag", "Ag", "Ag", "Ag", "Ag", "Ag", "Ag", "Ag", "Ag", "Ag", "Ag", "Ag", "Ag", "Ag", "Ag", "Ag", "Ag", "Ag", "Ag", "Ag", "Ag", "Ag", "Ag", "Ag", "Ag", "Ag", "Ag", "Ag", "Ag", "Ag", "Ag", "Ag", "Ag", "Ag"], "positions_angstrom": [[-1.116, 6.413, 5.5], [-5.533, 6.413, 5.5], [-4.404, 2.053, 5.5], [-8.822, 2.053, 5.5], [-2.214, 2.634, 5.838], [-6.631, 2.634, 5.838], [-3.307, 6.994, 5.838], [-7.725, 6.994, 5.838], [-1.119, 0.02, 6.148], [-5.537, 0.02, 6.148], [-4.402, 4.379, 6.148], [-8.819, 4.379, 6.148], [-2.165, 5.002, 5.744], [-6.582, 5.002, 5.744], [-3.356, 0.642, 5.743], [-7.773, 0.642, 5.743], [-3.326, 5.796, 7.663], [-7.744, 5.796, 7.663], [-2.195, 1.437, 7.663], [-6.613, 1.437, 7.663], [-4.392, 2.096, 7.854], [-8.81, 2.096, 7.854], [-1.129, 6.456, 7.854], [-5.547, 6.456, 7.854], [-3.313, 8.185, 8.246], [-7.73, 8.185, 8.246], [-2.209, 3.826, 8.246], [-6.626, 3.826, 8.246], [-4.417, 4.491, 8.42], [0.0, 4.491, 8.42], [-1.104, 0.132, 8.42], [-5.522, 0.132, 8.42], [-1.121, 5.241, 9.808], [-5.539, 5.244, 9.817], [-4.401, 0.886, 9.808], [0.021, 0.895, 9.826], [-2.185, 1.566, 9.959], [-6.602, 1.564, 9.96], [-3.332, 5.922, 9.951], [-7.756, 5.919, 9.95], [-1.124, 7.651, 10.352], [-5.548, 7.64, 10.36], [-4.39, 3.283, 10.378], [-8.81, 3.283, 10.378], [-2.205, 3.948, 10.549], [-6.624, 3.954, 10.557], [-3.314, 8.308, 10.533], [-7.728, 8.32, 10.546], [-3.335, 4.723, 12.247], [-7.757, 4.711, 12.235], [-2.185, 0.383, 12.276], [-6.604, 0.37, 12.337], [-4.413, 0.99, 12.047], [-8.817, 1.025, 12.079], [-1.113, 5.383, 12.043], [-5.531, 5.392, 12.054], [-3.306, 7.101, 12.394], [-7.74, 7.098, 12.391], [-2.206, 2.752, 12.429], [-6.598, 2.748, 12.425], [-4.395, 3.352, 12.72], [-8.814, 3.344, 12.744], [-1.12, 7.734, 12.64], [-5.549, 7.702, 12.732], [-4.164, 4.91, 14.681], [-1.251, 4.314, 14.738], [-7.133, 4.756, 14.65], [-4.331, 2.01, 14.702], [-1.411, 1.418, 14.804], [-7.367, 1.731, 14.874], [-4.353, 7.807, 14.84], [-1.318, 7.175, 14.757], [-7.252, 7.608, 15.035], [-5.72, 6.124, 16.833], [-2.817, 6.096, 16.82], [0.133, 5.996, 16.821], [-5.788, 3.285, 16.761], [-2.831, 3.192, 16.797], [0.125, 3.161, 16.866], [-5.761, 0.412, 16.868], [-2.857, 0.282, 16.85], [0.056, 0.248, 16.892], [-4.303, 4.656, 18.848], [-1.358, 4.656, 18.848], [-7.248, 4.656, 18.848], [-4.303, 1.75, 18.848], [-1.358, 1.75, 18.848], [-7.248, 1.75, 18.848], [-4.303, 7.562, 18.848], [-1.358, 7.562, 18.848], [-7.248, 7.562, 18.848], [-5.776, 6.109, 20.886], [-2.831, 6.109, 20.886], [0.114, 6.109, 20.886], [-5.776, 3.203, 20.886], [-2.831, 3.203, 20.886], [0.114, 3.203, 20.886], [-5.776, 0.296, 20.886], [-2.831, 0.296, 20.886], [0.114, 0.296, 20.886]]}, "run_times": ["search of a film's placings with PET-MAD (100 atoms): 61 s on 16 vCPUs (AMD EPYC).", "r²SCAN+rVV10 relaxation of a slab, 5 runs (36 to 100 atoms): 90 to 279 s each on 16 vCPUs (AMD EPYC, Intel Xeon)."]}